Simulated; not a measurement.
{"formula": "RuPtGa2", "space_group": "P4/mmm", "property": "plasma frequency and Fermi velocity", "method": {"name": "r²SCAN", "program": "The DFT code and BoltzTraP2 26.3.1", "known_error": "In our tests on 28 metals, its plasma frequencies missed the measured ones by 13% in the median and were mostly too high, most of all in the magnets Fe and FeSn, at 1.7 and 2.6 times the measured."}, "notes": ["BoltzTraP2 interpolated the bands from 324 irreducible k-points. The sums over the Fermi surface are at 300 K, without spin–orbit coupling. The plasma frequency is Drude's, unscreened. All electrons are taken to have one mean free path λ, which isn't calculated. Correlations that make electrons heavier are left out."], "caution": "The crystal's structure or ground state is in some doubt; see the notes after the results.", "structure": {"cell": {"a": 3.077, "c": 5.929}, "sites": [["Ru", "1a", 0, 0, 0], ["Pt", "1b", 0, 0, 0.5], ["Ga", "2h", 0.5, 0.5, 0.2355]], "relaxed_in": "r²SCAN", "starting_structure": "a calculated one from the Alexandria database"}, "values": {"plasma_frequency_eV": 5.57, "rms_fermi_velocity_1e5_m_per_s": 8.43, "resistivity_times_mean_free_path_1e-16_ohm_m2": 13.9, "lowest_plasma_frequency_eV": 4.97, "highest_plasma_frequency_eV": 5.84, "resistivity_times_mean_free_path_along_best_axis_1e-16_ohm_m2": 12.0, "resistivity_times_mean_free_path_along_worst_axis_1e-16_ohm_m2": 20.1}, "ground_state": {"method": "r²SCAN", "program": "dft", "energy_above_hull_meV_per_atom": 49, "magnetic_order": "none"}, "notes_on_the_results": {"notes": ["The plasma frequency is 5.84 eV in the ab plane and 4.97 along c, with a root mean square of 5.57. On their own k-mesh, these sums have 0.23 states per eV and atom at the Fermi level.", "The resistivity times λ is 12.0 × 10⁻¹⁶ Ω m² in the ab plane and 20.1 along c, with a harmonic mean of 13.9.", "The remaining notes are on the crystal's structure and ground state.", "Another structure of this formula, one from Alexandria in space group P4/mmm too but with its atoms arranged differently, lies 19 meV per atom below the crystal."]}, "run_times": {"this_property": ["r²SCAN single point with band energies, 3 runs (4 atoms, 810 k-points): from 12 s (bands at 135 k-points) to 17 s (bands at 320 k-points) on 4 vCPUs (Intel Xeon), summing to 44 s.", "BoltzTraP2, band interpolation and Boltzmann transport, 2 runs (4 atoms, 4 bands): 6 s (135 irreducible k-points) and 7 s (324 irreducible k-points) on 4 vCPUs (AMD EPYC).", "Together these used 3.8 vCPU-minutes."]}}